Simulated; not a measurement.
{"formula": "Ti2FePdBi2", "space_group": "I-42d", "property": "dielectric response", "method": {"name": "PBEsol+U (U = 3.5 eV on Fe and 4 eV on Ti) perturbation theory, at 0 K", "program": "dft", "known_error": "In our tests of PBEsol on magnetic insulators, nearly all with a U, the electronic permittivity was typically 17% above the measured one (17 crystals, whose mean errors ran from 5 to 40%), and the static one typically 15% off, mostly too high, and at worst by about 43% (19, many measured at room temperature)."}, "notes": ["The values leave out spin–orbit coupling.", "The remaining notes are on the crystal's structure and ground state.", "r²SCAN puts the magnetic metals Cr, Fe and Co too low in energy beside many of their compounds, so one that has been made can seem unstable, most of all where that element is among its competing phases.", "Without spin–orbit coupling, the gap in r²SCAN of a compound of Pb, Bi or Po can be far wider than the real one, as it is in PbTe and Bi₂Te₃.", "r²SCAN can choose the wrong magnetic order, or give one to a crystal that really has none."], "values": {"static_permittivity": null, "electronic_permittivity": null, "ionic_permittivity": null, "refractive_index": null, "principal_refractive_indices": null, "birefringence": null, "reflectance_below_the_gap": null, "electronic_polarisability_Å3_per_formula_unit": null, "static_permittivity_tensor": null, "electronic_permittivity_tensor": null, "born_charges_e": null, "infrared_active_frequencies_cm-1": null, "permittivity_that_each_adds": null, "other_optical_frequencies_cm-1": null, "highest_polar_longitudinal_frequency_cm-1": null}, "structure": {"cell": {"a": 6.231, "c": 12.333}, "sites": [["Ti", "8d", 0.2357, 0.25, 0.125], ["Fe", "4a", 0, 0, 0], ["Pd", "4b", 0, 0, 0.5], ["Bi", "8d", 0.7611, 0.25, 0.125]], "relaxed_in": "r²SCAN", "starting_structure": "a calculated one from the Open Quantum Materials Database"}, "ground_state": {"method": "r²SCAN", "program": "dft", "energy_above_hull_meV_per_atom": 46, "magnetic_order": "ferrimagnetic"}, "notes_on_the_results": {"notes": ["No permittivity is given. In r²SCAN the gap is under 0.3 eV, so the crystal was relaxed again in PBEsol+U, with a U of 3.5 eV on Fe and 4 eV on Ti. These results are for that crystal, and the structure that is given is the one from which it began. The new cell is 11.7% larger. In PBEsol+U the crystal has no gap, so it screens a steady field completely."]}, "run_times": {"this_property": ["r²SCAN+U single point, 12 runs (12 atoms, spin-polarised): from 13 s (16 k-points, light settings) to 3.2 min (36 k-points) on 4 vCPUs (Intel Xeon), summing to 12 min.", "r²SCAN+U single point (12 atoms, 392 k-points, spin-polarised): 35 s on 16 vCPUs (Intel Xeon).", "r²SCAN+U search for the lowest filling of the orbitals, 2 runs (12 atoms, 16 k-points, spin-polarised, light settings): 53 s to 6.7 min each on 4 vCPUs (Intel Xeon).", "r²SCAN+U relaxation (12 atoms, 144 k-points, spin-polarised, 7 steps): 41 s on 16 vCPUs (Intel Xeon).", "PBEsol+U single point, 9 runs (12 atoms, spin-polarised): from 9 s (16 k-points, light settings) to 80 s (392 k-points) on 4 vCPUs (Intel Xeon), summing to 4.9 min.", "PBEsol+U search for the lowest filling of the orbitals, 2 runs (12 atoms, 16 k-points, spin-polarised, light settings): 23 to 57 s each on 4 vCPUs (Intel Xeon).", "PBEsol+U relaxation (12 atoms, 144 k-points, spin-polarised, 7 steps): 42 s on 16 vCPUs (Intel Xeon).", "PBEsol+U single point with band energies (12 atoms, 392 k-points, bands at 90 k-points, spin-polarised): 60 s on 16 vCPUs (Intel Xeon).", "Together these used 2.5 vCPU-hours."]}}